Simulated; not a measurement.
{"formula": "Y3NS3", "space_group": "Pnma", "property": "band gap", "method": {"name": "HSE06, without phonons or spin–orbit coupling, but for the values that name the coupling", "program": "dft", "known_error": "In our tests on 150 semiconductors to which it gave 1 to 4 eV, HSE06 missed the measured gap by 0.3 eV on average, and was up to about 1 eV too narrow in ionic ones."}, "caution": "The crystal's structure or ground state is in some doubt; see the notes after the results.", "values": {"band_gap_eV": 2.35, "gap_type": "direct", "valence_top_at": "Γ", "conduction_bottom_at": "Γ", "least_direct_gap_eV": 2.35, "band_gap_with_spin_orbit_eV": 2.34}, "structure": {"cell": {"a": 11.947, "b": 3.82, "c": 12.906}, "sites": [["Y", "4c", 0.0486, 0.25, 0.1419], ["Y", "4c", 0.0644, 0.25, 0.6324], ["Y", "4c", 0.2101, 0.25, 0.8589], ["N", "4c", 0.033, 0.25, 0.798], ["S", "4c", 0.0947, 0.25, 0.4033], ["S", "4c", 0.2764, 0.25, 0.1919], ["S", "4c", 0.3673, 0.25, 0.4904]], "relaxed_in": "r²SCAN", "starting_structure": "a calculated one from the Alexandria database"}, "ground_state": {"method": "r²SCAN", "program": "dft", "energy_above_hull_meV_per_atom": 9, "band_gap_eV": 1.82, "magnetic_order": "none"}, "notes_on_the_results": {"notes": ["The gap with spin–orbit coupling is HSE06's, less the 0.01 eV that the coupling takes from the gap in r²SCAN on this structure.", "The remaining notes are on the crystal's structure and ground state.", "Learned potentials relaxed some other structures of this formula and put them higher, and DFT didn't calculate them, so one may still be lower."]}, "run_times": {"this_property": ["HSE06 single point with band energies (28 atoms, 24 k-points, bands at 5 k-points): 27 s on 32 vCPUs (AMD EPYC).", "r²SCAN+SOC single point with band energies (28 atoms, 20 k-points, with a search for the band edges over many further k-points): 23 s on 16 vCPUs (AMD EPYC).", "Together these used 21 vCPU-minutes.", "Of these, the runs added for a study of the band edges with spin–orbit coupling (methods run: r²SCAN+SOC) used 6.1 vCPU-minutes.", "A calculation may also rest on runs that weren't added for it."]}}